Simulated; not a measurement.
{"material": "amorphous Ti₀.₇Ta₀.₃O₁.₅₆N₀.₃₉ on GaSb", "family": "amorphous insulators on silicon, germanium and other cubic channels", "design": {"channel": "GaSb", "host": "Ti", "guest": "Ta", "share": 0.3, "nitrogen": 0.2}, "what": "one periodic stack of amorphous Ti₀.₇Ta₀.₃O₁.₅₆N₀.₃₉ and GaSb(001), with two interfaces", "formula": "Ga48Ta16Ti37N22O93Sb40", "method": "A stack is periodic, with two abrupt interfaces on GaSb(001), and has no native oxide, interlayer, hydrogen or fixed charge. Both of the channel's faces end in Ga. The insulator has just enough extra anions to take the electrons of the faces' cut bonds. The insulator was melted and quenched between the faces by the learned potential PET-MAD, with every mass set to 25 u, under restraints that keep the channel whole, its back bonds free of anions, the anions apart and the film unpolarised. Then r²SCAN relaxed it for up to about eight steps at one k-point, with the channel's inner planes held, and lined up the two sides by the potentials at their atoms. The insulator's edges are medians over 6 cells of the glass alone, which PET-MAD quenched and r²SCAN relaxed. They are from PBE0 with 1/ε∞ of exact exchange, in one snapshot of PET-MAD's zero-point and 300 K vibrations. The channel's edges are HSE06's at r²SCAN's lattice, with the valence edge raised as spin–orbit coupling raises r²SCAN's. The code is our DFT code, but for the channel's lattice and spin–orbit shift and the glass's ε∞, which are VASP's.", "check_against_measurements": {"summary": "This method failed its check, against internal photoemission from one group on 12 channels and photoemission from seven groups on silicon. Between channels, a change in the insulator's conduction edge over the channel's valence edge was 0.68 eV off (root mean square), where 0.5 was allowed and predicting no change gives 0.70. A change of insulator was 0.69 eV off for electrons, against 0.64, and 0.87 for holes, against 0.92. Without silica, both were about twice as far off as predicting no change. Against internal photoemission, the conduction edges of insulators other than silica lay 0.5 eV too low on silicon, on average, and 0.5 eV too high on germanium. Barriers for holes were 0.7 eV too high on average, and Al₂O₃'s and HfO₂'s on silicon 0.9 to 2.3 eV too high. Nine of the alloy channels weren't compared, SiGe among them. The channel's gap, which the barrier for electrons subtracts, is unchecked, as are the density, the permittivity and the bonds.", "properties": {}}, "caveats": ["The potential feels no long-range field, and it sets where the ions near the interface end up, and so the interface's dipole. Melting eight pairs again in r²SCAN moved their mean barriers by up to 0.7 eV, and the standard errors leave that out.", "A stack has a gap if r²SCAN gives it over 0.3 eV at its one k-point. The others are averaged in, and the mean is unsound if they are the majority.", "By our own rule, a cell is partly crystallised if its cations' strongest Bragg peak is over half a perfect crystal's. Glassy ones have 0.15 to 0.4 of it, and some lie between.", "The hybrid's gaps of these glasses can miss those of real films by about 2 eV either way. Silica's is 9.9 eV against a measured 8.9 (Afanas'ev and Stesmans, 2000)."], "this_stack": {"electron_barrier_ev": 0.625, "hole_barrier_ev": 2.621, "r2scan_gap_at_one_k_point_ev": 0.711}, "mean_of_all_stacks": {"electron_barrier_ev": 0.608, "hole_barrier_ev": 2.64, "percent_with_a_gap": 100.0}, "partly_crystallised": false, "strongest_bragg_peak_of_the_cations": 0.145, "mean_atom_of_the_channel_faces": {"bonds_to_insulator_anions": 1.938, "bonds_to_insulator_cations": 0.125, "bonds_along_the_face": 0.0, "share_with_under_four_bonds": 0.125}, "largest_force_left_ev_angstrom": 0.233, "quench_ps": 14.4, "structure_from_learned_potential": {"lattice_angstrom": [[12.272, 0.0, 0.0], [0.0, 12.272, 0.0], [0.0, 0.0, 33.84]], "sites_fractional": [["Ga", 0.0034, 0.0045, 0.4495], ["Ga", 0.2877, 0.2846, 0.4398], ["Ga", 0.007, 0.5111, 0.4489], ["Ga", 0.2177, 0.7155, 0.4541], ["Ga", 0.5249, 0.9916, 0.4573], ["Ga", 0.7069, 0.187, 0.4434], ["Ga", 0.4798, 0.4708, 0.448], ["Ga", 0.7008, 0.7489, 0.4565], ["Sb", 0.1254, 0.3792, 0.4039], ["Sb", 0.3821, 0.1116, 0.412], ["Sb", 0.1261, 0.8696, 0.4093], ["Sb", 0.3753, 0.6254, 0.4088], ["Sb", 0.6266, 0.3629, 0.4076], ["Sb", 0.8843, 0.1331, 0.4046], ["Sb", 0.6207, 0.8768, 0.4019], ["Sb", 0.8608, 0.6342, 0.4135], ["Ga", 0.0047, 0.2552, 0.3598], ["Ga", 0.2499, 0.9973, 0.3642], ["Ga", 0.9929, 0.7482, 0.3647], ["Ga", 0.2549, 0.505, 0.3616], ["Ga", 0.4958, 0.2433, 0.3627], ["Ga", 0.7553, 0.0029, 0.3616], ["Ga", 0.4963, 0.746, 0.3615], ["Ga", 0.7531, 0.5017, 0.3647], ["Sb", 0.125, 0.125, 0.3173], ["Sb", 0.375, 0.375, 0.3173], ["Sb", 0.125, 0.625, 0.3173], ["Sb", 0.375, 0.875, 0.3173], ["Sb", 0.625, 0.125, 0.3173], ["Sb", 0.875, 0.375, 0.3173], ["Sb", 0.625, 0.625, 0.3173], ["Sb", 0.875, 0.875, 0.3173], ["Ga", 0.0, 0.0, 0.272], ["Ga", 0.25, 0.25, 0.272], ["Ga", 0.0, 0.5, 0.272], ["Ga", 0.25, 0.75, 0.272], ["Ga", 0.5, 0.0, 0.272], ["Ga", 0.75, 0.25, 0.272], ["Ga", 0.5, 0.5, 0.272], ["Ga", 0.75, 0.75, 0.272], ["Sb", 0.125, 0.375, 0.2267], ["Sb", 0.375, 0.125, 0.2267], ["Sb", 0.125, 0.875, 0.2267], ["Sb", 0.375, 0.625, 0.2267], ["Sb", 0.625, 0.375, 0.2267], ["Sb", 0.875, 0.125, 0.2267], ["Sb", 0.625, 0.875, 0.2267], ["Sb", 0.875, 0.625, 0.2267], ["Ga", 0.0, 0.25, 0.1813], ["Ga", 0.25, 0.0, 0.1813], ["Ga", 0.0, 0.75, 0.1813], ["Ga", 0.25, 0.5, 0.1813], ["Ga", 0.5, 0.25, 0.1813], ["Ga", 0.75, 0.0, 0.1813], ["Ga", 0.5, 0.75, 0.1813], ["Ga", 0.75, 0.5, 0.1813], ["Sb", 0.125, 0.125, 0.136], ["Sb", 0.375, 0.375, 0.136], ["Sb", 0.125, 0.625, 0.136], ["Sb", 0.375, 0.875, 0.136], ["Sb", 0.625, 0.125, 0.136], ["Sb", 0.875, 0.375, 0.136], ["Sb", 0.625, 0.625, 0.136], ["Sb", 0.875, 0.875, 0.136], ["Ga", 0.999, 0.0006, 0.0904], ["Ga", 0.2454, 0.2555, 0.0908], ["Ga", 0.0073, 0.4932, 0.0895], ["Ga", 0.2495, 0.7469, 0.0859], ["Ga", 0.4998, 1.0, 0.0937], ["Ga", 0.7572, 0.2468, 0.0899], ["Ga", 0.4937, 0.5111, 0.0885], ["Ga", 0.7408, 0.7553, 0.0911], ["Sb", 0.1296, 0.3705, 0.0398], ["Sb", 0.3728, 0.124, 0.051], ["Sb", 0.1111, 0.8729, 0.043], ["Sb", 0.3798, 0.6369, 0.035], ["Sb", 0.6379, 0.3893, 0.0503], ["Sb", 0.8845, 0.1257, 0.0424], ["Sb", 0.6056, 0.8753, 0.0472], ["Sb", 0.8796, 0.6301, 0.0518], ["Ga", 0.0386, 0.2148, 0.9921], ["Ga", 0.2335, 0.0165, 0.0056], ["Ga", 0.9453, 0.7775, 0.0002], ["Ga", 0.2519, 0.5007, 0.9914], ["Ga", 0.4963, 0.2683, 0.0164], ["Ga", 0.7586, 0.9786, 0.0076], ["Ga", 0.456, 0.8087, 0.9816], ["Ga", 0.7561, 0.5219, 0.0038], ["O", 0.3322, 0.2088, 0.9252], ["O", 0.5555, 0.1567, 0.6432], ["O", 0.8039, 0.4292, 0.9663], ["O", 0.7979, 0.6761, 0.6788], ["O", 0.1294, 0.9252, 0.8208], ["Ti", 0.1706, 0.8544, 0.7661], ["Ta", 0.9973, 0.5342, 0.862], ["O", 0.1178, 0.2155, 0.8899], ["N", 0.2555, 0.7414, 0.5078], ["Ti", 0.7463, 0.9386, 0.7929], ["Ti", 0.4071, 0.4173, 0.5309], ["Ti", 0.2713, 0.2295, 0.5843], ["O", 0.1312, 0.5654, 0.894], ["O", 0.371, 0.5865, 0.876], ["O", 0.6686, 0.3695, 0.8472], ["N", 0.467, 0.7043, 0.5551], ["N", 0.4828, 0.4768, 0.5754], ["Ta", 0.438, 0.6034, 0.5996], ["Ti", 0.4183, 0.601, 0.8024], ["O", 0.8555, 0.8778, 0.6148], ["Ta", 0.6379, 0.1588, 0.9323], ["Ta", 0.0407, 0.2001, 0.8424], ["O", 0.6273, 0.0087, 0.7013], ["Ta", 0.3946, 0.3427, 0.9378], ["O", 0.4319, 0.6382, 0.7511], ["O", 0.3046, 0.8692, 0.7953], ["O", 0.1623, 0.1283, 0.5689], ["O", 0.5352, 0.2366, 0.9619], ["Ta", 0.4906, 0.0331, 0.6125], ["O", 0.2388, 0.9972, 0.8993], ["O", 0.9489, 0.8408, 0.6856], ["Ti", 0.4223, 0.6997, 0.7011], ["O", 0.3043, 0.5142, 0.5246], ["Ta", 0.0416, 0.3875, 0.7861], ["N", 0.9567, 0.0706, 0.6137], ["Ti", 0.1727, 0.5846, 0.5187], ["Ti", 0.7848, 0.577, 0.5851], ["O", 0.7663, 0.4008, 0.7772], ["O", 0.6946, 0.057, 0.9649], ["N", 0.2654, 0.8123, 0.5875], ["N", 0.3185, 0.7898, 0.6737], ["Ta", 0.2288, 0.7305, 0.6324], ["N", 0.3967, 0.7656, 0.931], ["O", 0.381, 0.3659, 0.4679], ["Ti", 0.5669, 0.6166, 0.5236], ["N", 0.1497, 0.1149, 0.9725], ["N", 0.2877, 0.5846, 0.6186], ["N", 0.0633, 0.9276, 0.567], ["O", 0.3728, 0.3545, 0.6825], ["O", 0.0741, 0.7617, 0.6337], ["O", 0.6944, 0.6337, 0.975], ["N", 0.838, 0.8578, 0.8245], ["O", 0.9, 0.6503, 0.6094], ["N", 0.083, 0.4665, 0.5407], ["Ti", 0.7888, 0.4488, 0.8303], ["O", 0.9852, 0.2779, 0.657], ["O", 0.255, 0.9433, 0.5317], ["O", 0.0359, 0.6165, 0.6925], ["O", 0.1367, 0.4812, 0.7609], ["O", 0.3433, 0.264, 0.7638], ["O", 0.5596, 0.0987, 0.8908], ["O", 0.4823, 0.2276, 0.8275], ["Ta", 0.7969, 0.0065, 0.6004], ["O", 0.5959, 0.7361, 0.7001], ["O", 0.4978, 0.4795, 0.8123], ["N", 0.4472, 0.8584, 0.7307], ["O", 0.1151, 0.4371, 0.8389], ["Ti", 0.012, 0.5529, 0.5802], ["O", 0.4752, 0.0265, 0.7825], ["O", 0.7089, 0.8366, 0.5032], ["O", 0.9506, 0.691, 0.9542], ["O", 0.8711, 0.462, 0.6819], ["N", 0.9583, 0.684, 0.8655], ["O", 0.2454, 0.3443, 0.6187], ["Ta", 0.6655, 0.6042, 0.6756], ["O", 0.6874, 0.5462, 0.6253], ["Ti", 0.9146, 0.1481, 0.6592], ["Ti", 0.4563, 0.8762, 0.7904], ["O", 0.1725, 0.9696, 0.634], ["O", 0.592, 0.8384, 0.9558], ["Ti", 0.2712, 0.4438, 0.6564], ["Ti", 0.0352, 0.9252, 0.6201], ["O", 0.7519, 0.2444, 0.9151], ["O", 0.765, 0.2492, 0.7024], ["O", 0.5, 0.3822, 0.8999], ["N", 0.1234, 0.5955, 0.4675], ["O", 0.9706, 0.2775, 0.9491], ["O", 0.015, 0.879, 0.7626], ["Ti", 0.5244, 0.3679, 0.846], ["Ti", 0.9122, 0.9322, 0.7257], ["O", 0.9335, 0.4077, 0.4784], ["O", 0.4574, 0.8972, 0.4913], ["N", 0.8243, 0.8584, 0.9818], ["O", 0.3555, 0.0976, 0.6999], ["Ta", 0.4045, 0.233, 0.7146], ["N", 0.8795, 0.4784, 0.5632], ["O", 0.0415, 0.0632, 0.4971], ["O", 0.6751, 0.4863, 0.7095], ["Ta", 0.519, 0.0754, 0.8338], ["O", 0.2921, 0.5855, 0.6966], ["Ti", 0.3992, 0.7292, 0.8785], ["Ti", 0.0853, 0.6641, 0.9368], ["Ti", 0.3859, 0.8382, 0.532], ["O", 0.9815, 0.0612, 0.8455], ["O", 0.5874, 0.6664, 0.4741], ["N", 0.1364, 0.2484, 0.8007], ["Ti", 0.2544, 0.9918, 0.5852], ["N", 0.8417, 0.0324, 0.5451], ["Ta", 0.723, 0.7679, 0.9524], ["Ti", 0.9614, 0.3827, 0.5297], ["O", 0.4536, 0.9475, 0.6539], ["O", 0.2173, 0.9334, 0.7262], ["O", 0.4409, 0.9429, 0.8481], ["N", 0.6554, 0.0725, 0.4749], ["N", 0.8834, 0.4463, 0.8829], ["Ta", 0.0103, 0.0869, 0.5506], ["O", 0.2756, 0.8109, 0.8712], ["O", 0.8719, 0.9382, 0.4634], ["O", 0.2766, 0.5625, 0.812], ["Ti", 0.2922, 0.2418, 0.8143], ["O", 0.6636, 0.0415, 0.822], ["Ta", 0.7662, 0.9742, 0.4994], ["Ti", 0.0104, 0.4179, 0.67], ["O", 0.9547, 0.3578, 0.7399], ["Ti", 0.8211, 0.718, 0.8532], ["Ti", 0.2046, 0.1315, 0.9224], ["O", 0.7552, 0.5908, 0.8318], ["Ti", 0.3494, 0.9338, 0.6972], ["O", 0.7455, 0.755, 0.8976], ["O", 0.3333, 0.9268, 0.9759], ["O", 0.8738, 0.018, 0.7789], ["O", 0.9427, 0.06, 0.7006], ["O", 0.5008, 0.6196, 0.6549], ["O", 0.7689, 0.1128, 0.6453], ["Ti", 0.1621, 0.5864, 0.7232], ["O", 0.1548, 0.4305, 0.6894], ["O", 0.4285, 0.9402, 0.5725], ["Ti", 0.2513, 0.4962, 0.8594], ["O", 0.6409, 0.9992, 0.5939], ["O", 0.1413, 0.5934, 0.9767], ["O", 0.4029, 0.37, 0.9926], ["O", 0.9431, 0.5005, 0.8074], ["O", 0.0879, 0.6759, 0.5559], ["Ti", 0.8585, 0.351, 0.9283], ["Ti", 0.6094, 0.8725, 0.7236], ["O", 0.9716, 0.2367, 0.5463], ["Ti", 0.1625, 0.8122, 0.5458], ["O", 0.9348, 0.2941, 0.8251], ["O", 0.4648, 0.7355, 0.825], ["O", 0.6126, 0.8578, 0.7792], ["O", 0.1491, 0.7989, 0.9408], ["O", 0.5536, 0.2249, 0.7197], ["Ti", 0.6467, 0.1468, 0.6839], ["Ta", 0.7987, 0.3841, 0.7239], ["O", 0.77, 0.8864, 0.7362], ["O", 0.1718, 0.7128, 0.7514], ["O", 0.2854, 0.4457, 0.9364], ["O", 0.5274, 0.4789, 0.5001], ["Ti", 0.2748, 0.8614, 0.9294], ["O", 0.3483, 0.2835, 0.5438], ["O", 0.0507, 0.4837, 0.6253], ["Ti", 0.2653, 0.9497, 0.8434], ["N", 0.3527, 0.1141, 0.6029], ["Ti", 0.9444, 0.704, 0.6631], ["Ti", 0.9661, 0.9398, 0.813], ["O", 0.3161, 0.3588, 0.8495], ["O", 0.7015, 0.6265, 0.5449], ["O", 0.2961, 0.1009, 0.8319]]}, "structure_after_r2scan": {"lattice_angstrom": [[12.272, 0.0, 0.0], [0.0, 12.272, 0.0], [0.0, 0.0, 33.84]], "sites_fractional": [["Ga", 0.0092, 0.9977, 0.4487], ["Ga", 0.2903, 0.281, 0.4404], ["Ga", 0.0117, 0.507, 0.45], ["Ga", 0.2257, 0.7065, 0.455], ["Ga", 0.5317, 0.9904, 0.458], ["Ga", 0.7162, 0.1817, 0.4456], ["Ga", 0.4881, 0.4625, 0.447], ["Ga", 0.7095, 0.7442, 0.4558], ["Sb", 0.1293, 0.3781, 0.4041], ["Sb", 0.3855, 0.1084, 0.413], ["Sb", 0.1322, 0.8617, 0.4101], ["Sb", 0.3816, 0.6196, 0.4096], ["Sb", 0.6331, 0.3541, 0.4074], ["Sb", 0.8916, 0.1297, 0.4052], ["Sb", 0.6254, 0.8741, 0.4025], ["Sb", 0.8655, 0.6297, 0.4142], ["Ga", 0.0064, 0.2567, 0.3596], ["Ga", 0.2504, 0.9959, 0.3645], ["Ga", 0.9939, 0.7474, 0.3648], ["Ga", 0.2567, 0.5056, 0.3614], ["Ga", 0.4957, 0.2418, 0.3626], ["Ga", 0.7566, 0.0035, 0.3619], ["Ga", 0.497, 0.7463, 0.3617], ["Ga", 0.7541, 0.5008, 0.3647], ["Sb", 0.125, 0.125, 0.3173], ["Sb", 0.375, 0.375, 0.3173], ["Sb", 0.125, 0.625, 0.3173], ["Sb", 0.375, 0.875, 0.3173], ["Sb", 0.625, 0.125, 0.3173], ["Sb", 0.875, 0.375, 0.3173], ["Sb", 0.625, 0.625, 0.3173], ["Sb", 0.875, 0.875, 0.3173], ["Ga", 0.0, 0.0, 0.272], ["Ga", 0.25, 0.25, 0.272], ["Ga", 0.0, 0.5, 0.272], ["Ga", 0.25, 0.75, 0.272], ["Ga", 0.5, 0.0, 0.272], ["Ga", 0.75, 0.25, 0.272], ["Ga", 0.5, 0.5, 0.272], ["Ga", 0.75, 0.75, 0.272], ["Sb", 0.125, 0.375, 0.2267], ["Sb", 0.375, 0.125, 0.2267], ["Sb", 0.125, 0.875, 0.2267], ["Sb", 0.375, 0.625, 0.2267], ["Sb", 0.625, 0.375, 0.2267], ["Sb", 0.875, 0.125, 0.2267], ["Sb", 0.625, 0.875, 0.2267], ["Sb", 0.875, 0.625, 0.2267], ["Ga", 0.0, 0.25, 0.1813], ["Ga", 0.25, 0.0, 0.1813], ["Ga", 0.0, 0.75, 0.1813], ["Ga", 0.25, 0.5, 0.1813], ["Ga", 0.5, 0.25, 0.1813], ["Ga", 0.75, 0.0, 0.1813], ["Ga", 0.5, 0.75, 0.1813], ["Ga", 0.75, 0.5, 0.1813], ["Sb", 0.125, 0.125, 0.136], ["Sb", 0.375, 0.375, 0.136], ["Sb", 0.125, 0.625, 0.136], ["Sb", 0.375, 0.875, 0.136], ["Sb", 0.625, 0.125, 0.136], ["Sb", 0.875, 0.375, 0.136], ["Sb", 0.625, 0.625, 0.136], ["Sb", 0.875, 0.875, 0.136], ["Ga", 0.9998, 0.001, 0.0898], ["Ga", 0.2435, 0.2552, 0.0927], ["Ga", 0.0028, 0.4966, 0.091], ["Ga", 0.249, 0.7495, 0.0876], ["Ga", 0.4958, 0.0051, 0.0922], ["Ga", 0.7537, 0.2499, 0.0888], ["Ga", 0.4931, 0.5128, 0.0911], ["Ga", 0.7392, 0.7561, 0.0909], ["Sb", 0.1217, 0.367, 0.0439], ["Sb", 0.3705, 0.134, 0.0489], ["Sb", 0.1158, 0.8757, 0.0417], ["Sb", 0.3906, 0.6468, 0.0408], ["Sb", 0.63, 0.3943, 0.0486], ["Sb", 0.8856, 0.128, 0.0415], ["Sb", 0.608, 0.8833, 0.0444], ["Sb", 0.8792, 0.6346, 0.0515], ["Ga", 0.0361, 0.2204, 0.9914], ["Ga", 0.2357, 0.0232, 0.0038], ["Ga", 0.9544, 0.7772, 0.9993], ["Ga", 0.2692, 0.4934, 0.012], ["Ga", 0.4784, 0.2887, 0.0125], ["Ga", 0.7652, 0.9823, 0.004], ["Ga", 0.4723, 0.8324, 0.9785], ["Ga", 0.7471, 0.5328, 0.005], ["O", 0.3283, 0.2063, 0.9225], ["O", 0.5714, 0.1532, 0.6366], ["O", 0.8028, 0.4472, 0.9663], ["O", 0.7929, 0.6853, 0.6748], ["O", 0.1255, 0.919, 0.8218], ["Ti", 0.1687, 0.8534, 0.7654], ["Ta", 0.9995, 0.5502, 0.8602], ["O", 0.1057, 0.215, 0.8893], ["N", 0.2651, 0.7318, 0.5088], ["Ti", 0.7448, 0.9491, 0.7895], ["Ti", 0.4171, 0.4093, 0.5297], ["Ti", 0.2807, 0.218, 0.5822], ["O", 0.1319, 0.5839, 0.8915], ["O", 0.3757, 0.5938, 0.8725], ["O", 0.6715, 0.3743, 0.8454], ["N", 0.4797, 0.6946, 0.553], ["N", 0.4907, 0.4685, 0.5751], ["Ta", 0.4425, 0.5958, 0.5973], ["Ti", 0.4148, 0.6056, 0.7998], ["O", 0.8741, 0.8673, 0.6177], ["Ta", 0.6368, 0.1746, 0.9331], ["Ta", 0.0311, 0.2018, 0.8412], ["O", 0.6296, 0.028, 0.7056], ["Ta", 0.3837, 0.3453, 0.9301], ["O", 0.4208, 0.6393, 0.746], ["O", 0.3022, 0.8763, 0.7944], ["O", 0.1757, 0.1147, 0.5678], ["O", 0.5272, 0.2517, 0.9608], ["Ta", 0.5053, 0.023, 0.6119], ["O", 0.2313, 0.9954, 0.8995], ["O", 0.9546, 0.8371, 0.6885], ["Ti", 0.4365, 0.7172, 0.7009], ["O", 0.3157, 0.5085, 0.5233], ["Ta", 0.0371, 0.3919, 0.785], ["N", 0.9719, 0.0619, 0.614], ["Ti", 0.1818, 0.5754, 0.5197], ["Ti", 0.7943, 0.5632, 0.5855], ["O", 0.7666, 0.4105, 0.7761], ["O", 0.6951, 0.0741, 0.9659], ["N", 0.2745, 0.7928, 0.5897], ["N", 0.3259, 0.7925, 0.672], ["Ta", 0.2337, 0.7125, 0.6356], ["N", 0.4152, 0.7756, 0.9292], ["O", 0.3871, 0.3614, 0.4674], ["Ti", 0.5794, 0.6068, 0.5218], ["N", 0.1473, 0.1209, 0.9711], ["N", 0.2918, 0.5706, 0.6142], ["N", 0.0779, 0.9184, 0.5688], ["O", 0.3494, 0.3601, 0.6777], ["O", 0.0814, 0.7548, 0.6361], ["O", 0.6876, 0.6485, 0.9767], ["N", 0.8247, 0.8654, 0.8233], ["O", 0.9079, 0.6402, 0.6085], ["N", 0.0939, 0.4571, 0.5437], ["Ti", 0.7898, 0.4584, 0.8292], ["O", 0.9837, 0.2784, 0.6556], ["O", 0.2676, 0.9295, 0.5334], ["O", 0.0155, 0.6115, 0.694], ["O", 0.1353, 0.4846, 0.7625], ["O", 0.3358, 0.2592, 0.7587], ["O", 0.5686, 0.1111, 0.8897], ["O", 0.4825, 0.2303, 0.8247], ["Ta", 0.811, 0.9944, 0.6021], ["O", 0.5974, 0.7461, 0.6987], ["O", 0.4973, 0.4853, 0.8095], ["N", 0.4446, 0.868, 0.7292], ["O", 0.1117, 0.4432, 0.8392], ["Ti", 0.0255, 0.5443, 0.5827], ["O", 0.4726, 0.0349, 0.7822], ["O", 0.7176, 0.8277, 0.5039], ["O", 0.9854, 0.6787, 0.9586], ["O", 0.8632, 0.4612, 0.6784], ["N", 0.9588, 0.698, 0.8518], ["O", 0.2349, 0.3292, 0.6146], ["Ta", 0.6624, 0.6084, 0.6729], ["O", 0.6903, 0.5407, 0.6248], ["Ti", 0.9257, 0.1421, 0.6578], ["Ti", 0.4544, 0.8873, 0.7892], ["O", 0.1913, 0.9626, 0.6354], ["O", 0.6065, 0.8634, 0.9517], ["Ti", 0.2404, 0.442, 0.649], ["Ti", 0.0518, 0.9183, 0.621], ["O", 0.7502, 0.2635, 0.9178], ["O", 0.7564, 0.2562, 0.7032], ["O", 0.4968, 0.3775, 0.8947], ["N", 0.1277, 0.5905, 0.4696], ["O", 0.9692, 0.2949, 0.9505], ["O", 0.0124, 0.8761, 0.7636], ["Ti", 0.5279, 0.3704, 0.8412], ["Ti", 0.9137, 0.935, 0.7258], ["O", 0.9423, 0.4053, 0.4814], ["O", 0.4688, 0.8931, 0.4927], ["N", 0.8347, 0.8594, 0.979], ["O", 0.3442, 0.101, 0.6927], ["Ta", 0.3887, 0.2383, 0.7076], ["N", 0.8928, 0.4607, 0.5682], ["O", 0.0484, 0.0515, 0.4973], ["O", 0.6712, 0.4963, 0.7094], ["Ta", 0.5234, 0.0818, 0.8338], ["O", 0.2522, 0.5959, 0.6854], ["Ti", 0.4062, 0.7338, 0.8759], ["Ti", 0.1203, 0.6505, 0.9424], ["Ti", 0.3982, 0.8272, 0.5319], ["O", 0.9772, 0.0606, 0.8431], ["O", 0.5969, 0.6595, 0.4729], ["N", 0.1249, 0.2511, 0.7989], ["Ti", 0.2694, 0.9806, 0.586], ["N", 0.8556, 0.0192, 0.5467], ["Ta", 0.7262, 0.7752, 0.9506], ["Ti", 0.973, 0.3731, 0.5317], ["O", 0.4717, 0.9484, 0.6564], ["O", 0.2146, 0.9326, 0.7251], ["O", 0.4423, 0.9506, 0.8474], ["N", 0.6641, 0.0664, 0.4768], ["N", 0.8841, 0.468, 0.883], ["Ta", 0.0207, 0.0768, 0.5504], ["O", 0.281, 0.8139, 0.8718], ["O", 0.8779, 0.9331, 0.4642], ["O", 0.2777, 0.5692, 0.8102], ["Ti", 0.2821, 0.2393, 0.8086], ["O", 0.666, 0.0525, 0.8191], ["Ta", 0.774, 0.9652, 0.5007], ["Ti", 0.0056, 0.4157, 0.6717], ["O", 0.9521, 0.3684, 0.7374], ["Ti", 0.8161, 0.7217, 0.8486], ["Ti", 0.1972, 0.1322, 0.9203], ["O", 0.7465, 0.5969, 0.8278], ["Ti", 0.341, 0.9385, 0.6933], ["O", 0.7597, 0.7476, 0.8977], ["O", 0.3436, 0.9417, 0.9737], ["O", 0.8771, 0.0192, 0.7778], ["O", 0.9533, 0.061, 0.7012], ["O", 0.5045, 0.6267, 0.6525], ["O", 0.7818, 0.1046, 0.6457], ["Ti", 0.145, 0.5867, 0.7216], ["O", 0.1426, 0.4215, 0.6934], ["O", 0.4363, 0.9233, 0.5756], ["Ti", 0.2508, 0.4917, 0.8577], ["O", 0.6563, 0.9808, 0.5948], ["O", 0.1861, 0.5618, 0.9748], ["O", 0.3766, 0.3876, 0.9853], ["O", 0.9412, 0.5044, 0.8066], ["O", 0.0958, 0.6658, 0.5571], ["Ti", 0.8588, 0.3694, 0.9289], ["Ti", 0.6056, 0.8864, 0.7214], ["O", 0.9858, 0.2262, 0.5469], ["Ti", 0.1757, 0.8007, 0.5478], ["O", 0.927, 0.3012, 0.8269], ["O", 0.4634, 0.7421, 0.8212], ["O", 0.6096, 0.8686, 0.7764], ["O", 0.1783, 0.7879, 0.9484], ["O", 0.539, 0.2364, 0.7104], ["Ti", 0.646, 0.158, 0.6818], ["Ta", 0.7924, 0.3924, 0.7225], ["O", 0.7699, 0.8919, 0.7338], ["O", 0.1677, 0.7138, 0.7495], ["O", 0.2765, 0.4305, 0.9106], ["O", 0.5382, 0.4694, 0.4993], ["Ti", 0.288, 0.8647, 0.9292], ["O", 0.3564, 0.2757, 0.5422], ["O", 0.0791, 0.4842, 0.6289], ["Ti", 0.2595, 0.9518, 0.843], ["N", 0.3671, 0.1046, 0.6014], ["Ti", 0.94, 0.7084, 0.6619], ["Ti", 0.9625, 0.9334, 0.8135], ["O", 0.3107, 0.3591, 0.8385], ["O", 0.715, 0.6102, 0.5441], ["O", 0.2814, 0.1021, 0.8313]]}, "definitions": "The barrier for holes is the channel's valence edge less the insulator's, and that for electrons is the insulator's conduction edge less the channel's. By our own rule, the glass's valence edge passes over one filled level for every 20 anions, which in oxides usually puts it 0.2 to 0.7 eV under the highest, and with nitrogen can put it further. Its conduction edge passes over up to as many empty levels that are spread over fewer than ten atoms.", "run_times": ["r²SCAN and HSE06 on the channel's crystal in our DFT code (8 atoms): 64 s on 16 vCPUs (AMD EPYC).", "melt, quench and vibrations of the glass with PET-MAD, 6 runs (109 atoms): 1,966 to 2,389 s each on 4 vCPUs (AMD EPYC).", "r²SCAN relaxation of the glass in our DFT code, 6 runs (109 atoms): 270 to 823 s each on 16 vCPUs (AMD EPYC).", "levels of the glass in our DFT code, once with HSE06 and twice with dielectric-dependent PBE0, 6 runs (109 atoms): 324 to 640 s each on 16 vCPUs (AMD EPYC, Intel Xeon).", "melt and quench of the insulator on the channel with PET-MAD, 10 runs (256 atoms): 622 to 1,309 s each on 16 vCPUs (AMD EPYC, Intel Xeon).", "r²SCAN relaxation of the stack in our DFT code, 10 runs (256 atoms): 350 to 679 s each on 16 vCPUs (AMD EPYC, Intel Xeon)."]}